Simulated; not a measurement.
{"formula": "C7H2F4N2O", "space_group": "P2_1/c", "property": "orbital make-up of the electronic states", "method": {"name": "r²SCAN+rVV10, with Löwdin's projections of the states", "program": "our DFT code", "known_error": "In our tests on 61 crystals, our DFT code and VASP agreed within 0.05 eV on a centre and 1 point on a share nine times in ten, but another choice of orbitals often changes a share by 10 to 60% of itself, and typically moves a centre by 0.1 eV, or by 0.3 for an early metal's d and 0.7 for a metal's p."}, "notes": ["Our DFT code projects the states on free atoms' orbitals, made orthogonal by Löwdin's method, and our own script averages over energy, so counts and shares are approximate.", "A shell's centre is the mean energy of the middle 80% of its filled states, over all its element's atoms, and its marks are the means around their 10% and 90% points. Its count includes its share of the bonds, so a formally empty shell has one too.", "Energies are from the valence-band top, and states are counted down to −12 eV. A shell may have gaps between its marks, so its centre is a mean and needn't be a level. Weight in a distant band can pull a mark far out, and the centre too.", "The shares of the highest filled and the lowest empty state are means over any states that are degenerate with them. Those within 0.3 eV can differ, since a flatter band nearby can outweigh that state.", "The remaining notes are on the crystal's structure and ground state.", "In a crystal of molecules, the gap in r²SCAN+rVV10 was typically 35 to 45% narrower than by G₀W₀ in our tests."], "caution": "Some of these results are doubtful; see the notes after them.", "structure": {"cell": {"a": 13.468, "b": 4.717, "c": 10.959, "beta": 100.15}, "sites": [["C", "4e", 0.0527, 0.1856, 0.4095], ["C", "4e", 0.2034, 0.5315, 0.9467], ["C", "4e", 0.2033, 0.1833, 0.5349], ["C", "4e", 0.289, 0.6917, 0.9452], ["C", "4e", 0.2882, 0.2415, 0.6217], ["C", "4e", 0.3748, 0.6302, 0.0315], ["C", "4e", 0.3747, 0.0841, 0.619], ["H", "4e", 0.0855, 0.6412, 0.7923], ["H", "4e", 0.0855, 0.0222, 0.0587], ["O", "4e", 0.0356, 0.7499, 0.6376], ["N", "4e", 0.1094, 0.5269, 0.8716], ["N", "4e", 0.1102, 0.1871, 0.0098], ["F", "4e", 0.2907, 0.6012, 0.3622], ["F", "4e", 0.2878, 0.0528, 0.2056], ["F", "4e", 0.4587, 0.721, 0.5326], ["F", "4e", 0.458, 0.1358, 0.7002]], "relaxed_in": "r²SCAN+rVV10", "starting_structure": "a measured one from the Crystallography Open Database"}, "values": {"filled_shells": {"C 2p": {"electrons_per_atom": 2.3, "centre_eV": -6.16, "lower_mark_eV": -10.7, "upper_mark_eV": -0.5}, "H 1s": {"electrons_per_atom": 0.4, "centre_eV": -8.86, "lower_mark_eV": -11.9, "upper_mark_eV": -6.4}, "O 2p": {"electrons_per_atom": 4.7, "centre_eV": -4.0, "lower_mark_eV": -7.8, "upper_mark_eV": -1.7}, "N 2p": {"electrons_per_atom": 3.7, "centre_eV": -6.45, "lower_mark_eV": -11.4, "upper_mark_eV": -1.7}, "F 2p": {"electrons_per_atom": 5.2, "centre_eV": -6.32, "lower_mark_eV": -9.5, "upper_mark_eV": -3.6}}, "shares_within_0.3_eV_of_the_valence_band_top_percent": {"C 2p": 62, "N 2p": 13, "O 2p": 13, "F 2p": 10, "the rest": 1}, "shares_within_0.3_eV_of_the_conduction_band_bottom_percent": {"C 2p": 32, "F 2p": 12, "H 1s": 5, "N 2p": 1, "the rest": 49}, "shares_of_the_highest_filled_state_percent": {"C 2p": 62, "N 2p": 13, "O 2p": 13, "F 2p": 10, "the rest": 1}, "shares_of_the_lowest_empty_state_percent": {"C 2p": 30, "F 2p": 12, "H 1s": 6, "N 2p": 1, "the rest": 51}}, "ground_state": {"method": "r²SCAN+rVV10", "program": "our DFT code", "energy_above_hull_meV_per_atom": 234, "magnetic_order": "none"}, "notes_on_the_results": {"notes": ["What a shell has below the lowest energy that is counted, as in the 2s bands of N, O and F, is left out, so its count can be short. That limit may run through a band here, so the marks and centres of C 2p, H 1s and N 2p may depend on it.", "The rest of the states lies in shells that aren't named, such as most elements' outer s, or in no orbital, as between the atoms. At the conduction-band bottom it is so large that the named shells are a poor description.", "The remaining notes are on the crystal's structure and ground state.", "Its volume ends 8% smaller than in the measured structure from which it began. The calculation leaves out thermal and zero-point expansion."]}, "run_times": {"this_property": ["Our DFT code, r²SCAN+rVV10 single point with density of states (64 atoms, 54 k-points, 360-point k-mesh for the density of states): 4.6 min on 16 vCPUs (Intel Xeon)."]}}